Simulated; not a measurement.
{"formula": "Sb2S3", "space_group": "Pnma", "property": "point defect", "of": {"defect": "Cl on S's site", "site": ["S", "4c", 0.376, 0.25, 0.5607]}, "method": {"name": "HSE06 supercell at one k-point, with the atoms relaxed from where r²SCAN+rVV10 left them after a search in PBEsol, and corrected for its size, with r²SCAN+rVV10's changes of energy in a larger supercell of 120 atoms", "program": "VASP 6.6.1, with our DFT code for the band gap and the permittivities, and pydefect 0.10.1 for the correction", "known_error": "Twenty donors' levels were 0.13 eV from measured ones on average, but the eight deeper than 0.1 eV were 0.3 off and the worst 1.2; those tests had no larger supercell and no relaxation in the hybrid."}, "notes": ["Charges from +1 to −1 were calculated, in a supercell of 60 atoms whose images lie 11.2 Å apart. There, at one mean-value k-point, away from Γ, VASP relaxed 36 defect structures with PBEsol, and then, with r²SCAN+rVV10, the best at each charge that the defect held. A relaxation stops, often at its first step in the second functional, once it is predicted to gain under 4 meV more in the first or 8 meV in the second, and that gain is counted. One that runs out of steps may have up to 50 meV left. The size correction (after Kumagai and Oba) uses a static permittivity of 11 to 124 by axis. Each of three sites of S had its own search through the charges. The numbers here are for the site S3, on which the defect costs least in r²SCAN+rVV10, to within 0.05 eV, at a charge of −1.", "Only the nearest neighbours are listed, so longer bonds may be left out. An element's sites are numbered in the order in which the structure lists them.", "The remaining notes are on the crystal's structure and ground state.", "The gap in r²SCAN+rVV10 is typically 20 to 30% too narrow, by our tests."], "caution": "The crystal's structure or ground state is in some doubt; see the notes after the results.", "structure": {"cell": {"a": 11.472, "b": 3.841, "c": 11.215}, "sites": [["Sb", "4c", 0.029, 0.25, 0.1734], ["Sb", "4c", 0.3525, 0.25, 0.9652], ["S", "4c", 0.0496, 0.25, 0.6224], ["S", "4c", 0.2048, 0.25, 0.3092], ["S", "4c", 0.376, 0.25, 0.5607]], "relaxed_in": "r²SCAN+rVV10", "starting_structure": "a measured one from the Crystallography Open Database"}, "values": {"host_band_gap_eV": 1.83, "stable_charges": [1, -1], "transition_levels": [{"charges": "+1/-1", "above_valence_band_eV": 1.49, "below_conduction_band_eV": 0.35}]}, "ground_state": {"method": "r²SCAN+rVV10", "program": "our DFT code", "energy_above_hull_meV_per_atom": 0, "magnetic_order": "none"}, "notes_on_the_results": {"notes": ["VASP then relaxed the perfect cell and three of the defect's structures in HSE06, on the same lattice but without dispersion forces. The perfect cell's atoms moved by up to 0.04 Å, which gained 0.26 eV, and the defect's structures were given the same moves beforehand. The valence-band top is the perfect cell's highest level, moved by r²SCAN's step from its k-point to the true top. The gap of 1.83 eV is HSE06's by our DFT code on r²SCAN's structure, plus the 0.01 eV by which relaxing widened it at the cell's k-point. These values leave out spin–orbit coupling, which narrows the ground state's gap by 0.05 eV.", "With r²SCAN+rVV10, VASP also relaxed the states that are stable or nearly so in a larger supercell, of 120 atoms whose images lie 16.0 Å apart, and corrected them likewise. That changed their energies by −0.04 eV at +1, −0.05 eV at 0 and −0.07 eV at −1. HSE06 wasn't run in that cell, and its energies at those charges are given the same changes.", "As the Fermi level rises through the gap, the defect's charge goes from +1 to −1. (+1/−1) lies 1.49 eV above the valence-band top and 0.35 eV below the conduction-band bottom. It takes more than one electron at once (negative U), and there the charge 0 lies 0.33 eV higher.", "Counting from the valence-band top, the study from r²SCAN+rVV10's energies, in HSE06's gap of 1.82 eV on r²SCAN's structure, has (+1/−1) at 1.41 eV.", "At a charge of +1, it has 3 Sb at 2.78 to 3.29 Å, where S had 3 Sb at 2.52 to 3.20 Å. At a charge of −1, it has 1 Sb at 2.49 Å, where S had 2 Sb at 2.52 Å (of which 1 Sb is now 3.39 Å away), and 2 Sb atoms have moved 0.9 to 1.1 Å off their sites.", "The defect's own relaxation in HSE06 gained 0.03 eV at +1, 0.02 eV at 0 and 0.08 eV at −1.", "The following capture's numbers are only for information, and aren't settled, since one of its two states isn't counted as stable. At a charge of −1 the defect can capture a hole from the valence-band top, which frees 1.15 eV. The atoms then move, by 15.3 amu^½ Å in mass-weighted distance, and give 0.89 eV to phonons, so the emission peaks at 0.27 eV. Of that relaxation, 0.11 eV is the correction for the cell's size, mostly for the ions' polarisation beyond it. The motion and its forces are only those within the cell. By the forces that set off that motion, the phonons' mean energy is 11 meV, and so the Huang–Rhys factor is 78. That makes the band 0.24 eV wide at half its height in the cold, and 0.51 eV at 300 K. The two states' parabolas cross 0.02 eV up, which is the classical barrier to capture without light. Any error in HSE06's gap passes into these energies. This capture is at the level (0/−1), 1.15 eV above the valence-band top and 0.68 eV below the conduction-band bottom. That isn't among the levels above, since the state at a charge of 0 misses being stable by 0.33 eV where it comes nearest. In that state, with one unpaired electron and 61% of the atoms' spin on one Sb, it has 2 Sb at 2.58 to 3.14 Å, where S had 2 Sb at 2.52 Å (of which 1 Sb is now 3.19 Å away), and lies 0.4 Å off the site.", "The levels on the other sites are only for information, and are from r²SCAN+rVV10's energies in the first supercell, counted from HSE06's valence-band top. On S2 it costs 0.04 eV more in mid-gap, and has (+1/−1) at 1.43 eV. On S1 it costs 0.26 eV more in mid-gap, and has (+1/−1) at 1.28 eV.", "The remaining notes are on the crystal's structure and ground state.", "Only estimates put some other structures of this formula higher, so one may still be lower. They rest partly on a stored DFT result in ABINIT's r²SCAN, shifted by a fit to the scale of our DFT code's r²SCAN+rVV10, and partly on a structure that a learned potential relaxed, and DFT didn't."]}, "run_times": {"this_property": ["Our DFT code, r²SCAN single point, 2 runs (20 atoms): 10 s (20 k-points) and 14 s (90 k-points) on 4 vCPUs.", "Our DFT code, r²SCAN single point with band energies, 6 runs (20 atoms): from 13 s (48 k-points, bands at 4 k-points) to 35 s (20 k-points, bands at 16 k-points) on 4 vCPUs, summing to 2.1 min.", "Our DFT code, HSE06 single point with band energies (20 atoms, 32 k-points, bands at 2 k-points): 1.9 min on 32 vCPUs (AMD EPYC).", "Our DFT code, r²SCAN DFPT Γ-point phonons, permittivity and Born charges with their ground state (20 atoms, 32 k-points, further k-points of its own for the field's response): 2.3 min on 16 vCPUs (AMD EPYC).", "Our DFT code, r²SCAN DFPT Γ-point phonons with their ground state (20 atoms, 126 k-points): 2.0 min on 16 vCPUs (AMD EPYC).", "pydefect, finite-size charge corrections, 41 runs: 2 to 4 s each on 4 vCPUs, summing to 1.9 min.", "Its runs, timed or not, include those on the perfect crystal, and the semilocal search for the defect's structures."]}}